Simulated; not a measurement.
{"formula": "SrYAgF6", "space_group": "P-31c", "property": "orbital make-up of the electronic states", "method": {"name": "r²SCAN, with Löwdin's projections of the states", "program": "our DFT code", "known_error": "In our tests on 61 crystals, our DFT code and VASP agreed within 0.05 eV on a centre and 1 point on a share nine times in ten, but another choice of orbitals often changes a share by 10 to 60% of itself, and typically moves a centre by 0.1 eV, or by 0.3 for an early metal's d and 0.7 for a metal's p."}, "notes": ["Our DFT code projects the states on free atoms' orbitals, made orthogonal by Löwdin's method, and our own script averages over energy, so counts and shares are approximate.", "A shell's centre is the mean energy of the middle 80% of its filled states, over all its element's atoms, and its marks are the means around their 10% and 90% points. Its count includes its share of the bonds, so a formally empty shell has one too.", "What a shell has below the lowest energy that is counted, as in the 2s bands of N, O and F, is left out, so its count can be short.", "Energies are from the valence-band top, and states are counted down to −12 eV. A shell may have gaps between its marks, so its centre is a mean and needn't be a level. Weight in a distant band can pull a mark far out, and the centre too.", "The shares of the highest filled and the lowest empty state are means over any states that are degenerate with them. Those within 0.3 eV can differ, since a flatter band nearby can outweigh that state.", "The empty d shell of Sr is projected on for the shares, and not for the counts.", "The d shells of Sr and Y are wide enough to take in part of the neighbours' states, so their weight in the filled states can be too high.", "The remaining notes are on the crystal's structure and ground state.", "r²SCAN puts Cu's and Ag's filled d levels too high, so such a compound's gap is typically 1 to 2 eV too narrow, and can close."], "caution": "Some of these results are doubtful; see the notes after them.", "values": {"filled_shells": {"Ag 4d": {"electrons_per_atom": 10.0, "centre_eV": -0.61, "lower_mark_eV": -2.4, "upper_mark_eV": 0.0}, "Y 4d": {"electrons_per_atom": 1.0, "centre_eV": -4.03, "lower_mark_eV": -4.3, "upper_mark_eV": -3.4}, "F 2p": {"electrons_per_atom": 5.7, "centre_eV": -3.4, "lower_mark_eV": -4.2, "upper_mark_eV": -2.6}}, "shares_within_0.3_eV_of_the_valence_band_top_percent": {"Ag 4d": 80, "F 2p": 18, "the rest": 1}, "shares_within_0.3_eV_of_the_conduction_band_bottom_percent": {"F 2p": 5, "the rest": 95}, "shares_of_the_highest_filled_state_percent": {"Ag 4d": 80, "F 2p": 19, "the rest": 1}, "shares_of_the_lowest_empty_state_percent": {"F 2p": 3, "the rest": 97}}, "structure": {"cell": {"a": 5.956, "c": 10.329}, "sites": [["Ag", "2c", "1/3", "2/3", 0.25], ["Sr", "2b", 0, 0, 0], ["Y", "2d", "2/3", "1/3", 0.25], ["F", "12i", 0.0369, 0.3537, 0.6333]], "relaxed_in": "r²SCAN", "starting_structure": "a calculated one from the Alexandria database"}, "ground_state": {"method": "r²SCAN", "program": "our DFT code", "energy_above_hull_meV_per_atom": 129, "magnetic_order": "none"}, "notes_on_the_results": {"notes": ["The rest of the states lies in shells that aren't named, such as most elements' outer s, or in no orbital, as between the atoms. At the conduction-band bottom it is so large that the named shells are a poor description. Most metals' empty p shells aren't projected on, so their neighbours' counts and shares take in part of that weight."]}, "run_times": {"this_property": ["Our DFT code, r²SCAN single point with density of states, 2 runs (18 atoms, 75 k-points, 726-point k-mesh for the density of states): 17 to 20 s each on 16 vCPUs (AMD EPYC).", "Of these, the runs added for the analysis of the shells (methods run: r²SCAN) used 4.5 vCPU-minutes.", "Of these, the runs added for the analysis of the band edges (methods run: r²SCAN) used 5.3 vCPU-minutes.", "A calculation may also rest on runs that weren't added for it."]}}